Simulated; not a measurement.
{"material": "amorphous SiO₂/largely crystalline HfO₂ with an oxide layer of 75% Lu and 25% Ga", "family": "dipole layers between amorphous silica and largely crystalline hafnia", "design": {"dopant": "Ga", "codopant": "Lu", "share": 75}, "added_cations_1e14_per_cm2": {"Ga": 1.81, "Lu": 5.44}, "method": "Learned potentials made this structure. NEP89 quenched the two films, and PET-MAD relaxed them, and then, with every mass set to 25 u, melted the middle of the stack at 5000 K, held it at 3200 K for 4.5 ps, cooled it to 1400 K in 9 ps and then to 100 K, and relaxed it. r²SCAN at 500 eV (PAW, Γ point, dipole correction) then relaxed it for up to 12 steps, towards 0.12 eV/Å. Atoms tagged 0 stayed where the potentials put them, and those tagged 2 moved as one body. The undoped stacks' and crystalline oxides' values were calculated beforehand in the DFT code, with the same PAW files. A threshold shift is the vacuum step of a blank, which is the same stack with a layer of HfO₂, less this stack's.", "check_against_measurements": "This method missed its check: for six elements, differences between mean shifts were 0.32 V off, where 0.25 was allowed and predicting no change gives 0.44. That supports a large change's direction, and not its size. The other quantities are unchecked. No measured shift was compared for Ga. No measured shift was compared for Lu.", "limits": "There is no silicon channel, gate metal or fixed charge, and the layer was put at the interface by hand. The potentials have no explicit long-range electrostatics. PET-MAD's energies favour large dipoles more than r²SCAN's do, so it probably exaggerates differences between layers. The slab's free faces can set its gap. The melt's height is fixed by an assumed volume for each oxide, which the added thickness mostly repeats.", "note": "This is one small glass. Its step scatters from glass to glass by 0.6 to 1.2 V, depending on the layer, so only the mean of many is a prediction. A state's shares are as the DFT code divides it among the atoms, and another division would give other shares.", "zero_of_the_shifts": "The blank only adds HfO₂ to HfO₂, which should shift nothing, yet its vacuum step lies 0.26 ± 0.05 V from that of the stack with no layer, for an unknown cause. So the zero of these shifts is unsure by about that much, and those from the blank were mostly more negative than the measured ones. This layer's mean shift is negative from the blank and positive from the stack with no layer, so the calculation doesn't show which way it moves a threshold.", "threshold_shift_of_all_cells_V": {"mean": -0.138, "standard_error": 0.07, "cells": 128, "mean_from_the_stack_with_no_layer": 0.127}, "r2SCAN": {"vacuum_step_hafnia_less_silica_eV": -0.339, "slab_gap_eV": 4.086, "highest_filled_state_shares": {"Si": 0.0, "O": 0.95, "Hf": 0.05, "Lu": 0.0, "Ga": 0.0}, "lowest_empty_state_shares": {"Si": 0.14, "O": 0.65, "Hf": 0.09, "Lu": 0.08, "Ga": 0.04}, "threshold_shift_V": -1.44, "largest_force_left_eV_per_angstrom": 0.095, "dopants": {"Ga": {"effective_coordination_number": 3.92, "oxygen_bond_angstrom": 1.843, "share_of_its_oxygens_on_Si": 0.25, "share_of_its_oxygens_on_Hf": 0.62}, "Lu": {"effective_coordination_number": 4.88, "oxygen_bond_angstrom": 2.199, "share_of_its_oxygens_on_Si": 0.52, "share_of_its_oxygens_on_Hf": 0.56}}, "Si_O_Si_bridges": 39, "oxygens_on_one_Si": 17, "O_O_bonds": 0}, "structure_from_the_learned_potentials": {"cell_angstrom": [10.5, 10.5, 29.0], "elements": "Si O O Si O O O O O O O O O O Si O O O O Si O Si O Si O O O Si O O Si O Si Si O O O O O Si O O Si Si Si Si Si O O O O O O Si Si O O O Si Si Si Si O O O O O O Si Si O O O O O Hf O O Hf Hf O O O Hf Hf O Hf O Hf O O Hf O O O O O O O O O O Hf Hf O Hf O Hf Hf Hf O O Hf O O O O O O O O Hf O O O O O O Hf O O Hf O Hf Hf O Hf O Hf Hf Hf O O O Lu O O O O O Ga Lu Lu Lu O Lu O Lu O Ga O O O O", "tags": "01100000110010110111111101010010011001101110101111100110110000110000011012222112121222122211122222122121112111112111221112112121122211112221212211111111111111111111", "positions_angstrom": [[5.218, 5.362, 7.976], [9.928, 10.208, 12.066], [8.376, 3.775, 9.424], [4.324, 3.213, 6.087], [1.137, 1.319, 5.903], [6.629, 0.207, 6.105], [0.399, 10.289, 8.057], [4.559, 6.758, 7.417], [2.985, 3.555, 9.926], [1.312, 1.56, 10.127], [2.836, 3.386, 5.445], [2.194, 7.564, 6.633], [0.935, 8.24, 9.908], [7.838, 1.337, 8.222], [1.633, 2.887, 9.342], [10.072, 6.065, 10.071], [4.456, 1.588, 6.216], [9.036, 9.309, 9.711], [4.752, 9.608, 12.698], [5.057, 9.741, 14.527], [4.899, 5.473, 9.556], [4.452, 9.752, 9.385], [3.62, 0.05, 10.488], [5.529, 2.896, 11.79], [0.028, 6.51, 5.484], [8.584, 1.286, 10.62], [10.154, 7.907, 7.638], [9.948, 10.421, 16.416], [5.563, 3.87, 5.211], [4.366, 4.037, 7.51], [9.976, 3.59, 13.835], [4.326, 9.26, 6.264], [7.028, 4.199, 5.913], [9.664, 4.775, 9.112], [5.949, 5.34, 15.401], [3.38, 8.829, 8.629], [7.637, 2.713, 6.121], [5.499, 8.829, 10.211], [4.51, 1.702, 12.183], [1.472, 2.885, 6.181], [4.547, 4.322, 11.698], [6.099, 7.291, 12.348], [5.998, 8.737, 11.75], [0.607, 7.782, 6.315], [0.908, 6.822, 10.736], [0.201, 0.11, 6.436], [8.686, 10.196, 11.025], [2.188, 0.279, 12.711], [7.073, 2.595, 16.304], [6.525, 3.349, 12.961], [1.579, 2.051, 18.425], [1.792, 2.91, 7.773], [9.182, 0.542, 6.124], [3.627, 4.922, 10.432], [7.745, 2.263, 9.606], [9.522, 5.233, 7.534], [6.287, 2.522, 10.355], [0.378, 3.852, 9.589], [10.381, 8.952, 8.87], [7.81, 1.194, 6.621], [5.103, 0.162, 6.657], [3.623, 8.076, 7.203], [2.394, 6.005, 10.626], [7.352, 9.655, 11.778], [5.194, 0.178, 8.265], [0.514, 9.245, 5.6], [6.644, 5.122, 7.208], [0.252, 3.848, 5.708], [9.777, 5.136, 5.947], [3.67, 0.334, 12.066], [0.712, 7.205, 12.314], [8.309, 4.967, 5.225], [0.244, 4.516, 20.24], [5.441, 8.45, 21.964], [5.442, 5.73, 21.78], [1.944, 6.985, 23.362], [1.943, 5.731, 21.78], [5.586, 3.96, 18.233], [9.212, 5.413, 19.38], [5.439, 1.73, 23.353], [4.178, 2.011, 17.007], [3.689, 0.436, 23.718], [8.952, 3.467, 18.618], [7.19, 9.567, 22.25], [0.191, 4.322, 22.268], [1.938, 3.205, 21.971], [4.324, 6.586, 15.958], [7.187, 2.877, 23.788], [8.938, 1.73, 23.356], [8.94, 3.208, 21.975], [3.852, 1.718, 19.662], [0.047, 3.376, 17.238], [5.097, 8.237, 15.068], [7.19, 8.131, 23.784], [1.934, 0.481, 21.767], [8.945, 5.736, 21.786], [8.937, 0.483, 21.767], [1.943, 8.452, 21.964], [0.299, 10.082, 20.082], [0.188, 2.876, 23.789], [5.439, 0.479, 21.766], [1.08, 3.406, 13.332], [3.69, 4.32, 22.26], [5.523, 0.368, 19.613], [9.724, 5.43, 17.399], [3.296, 3.252, 18.385], [3.692, 8.133, 23.783], [1.828, 5.848, 19.716], [2.496, 4.17, 14.734], [3.79, 8.472, 18.4], [2.456, 10.039, 17.914], [3.659, 4.474, 20.034], [5.441, 6.983, 23.363], [0.273, 6.944, 19.184], [5.244, 9.728, 18.044], [7.114, 1.455, 19.079], [7.187, 0.435, 23.723], [3.694, 5.688, 23.735], [2.688, 7.458, 16.944], [7.122, 9.631, 20.158], [9.653, 3.265, 15.396], [3.692, 9.568, 22.246], [7.235, 5.224, 19.924], [3.635, 4.638, 16.581], [7.192, 5.688, 23.74], [9.181, 10.495, 14.968], [8.942, 8.454, 21.972], [10.23, 7.79, 14.856], [2.624, 0.854, 16.367], [5.441, 3.204, 21.968], [0.199, 5.689, 23.743], [1.937, 1.73, 23.355], [4.204, 3.176, 14.415], [5.316, 5.658, 19.49], [5.297, 3.497, 15.995], [3.542, 6.981, 19.765], [0.192, 9.57, 22.248], [0.186, 0.435, 23.723], [8.944, 6.986, 23.368], [2.055, 0.51, 19.674], [7.19, 4.322, 22.265], [3.647, 9.671, 20.149], [3.688, 2.877, 23.784], [0.196, 8.132, 23.782], [7.84, 1.604, 14.565], [9.732, 1.247, 17.346], [9.653, 9.174, 17.41], [3.651, 5.853, 14.14], [1.669, 4.574, 18.141], [1.083, 5.556, 15.234], [0.089, 6.312, 13.852], [0.398, 7.17, 16.884], [0.376, 9.419, 13.804], [0.573, 1.593, 12.003], [1.716, 2.677, 15.966], [5.637, 5.46, 13.309], [5.215, 6.864, 17.871], [8.873, 0.004, 19.281], [9.429, 5.027, 13.348], [7.255, 2.974, 18.135], [6.318, 0.181, 14.515], [9.292, 2.338, 13.056], [3.692, 10.453, 14.992], [0.962, 10.308, 15.703]]}, "structure_after_r2SCAN": {"cell_angstrom": [10.5, 10.5, 29.0], "elements": "Si O O Si O O O O O O O O O O Si O O O O Si O Si O Si O O O Si O O Si O Si Si O O O O O Si O O Si Si Si Si Si O O O O O O Si Si O O O Si Si Si Si O O O O O O Si Si O O O O O Hf O O Hf Hf O O O Hf Hf O Hf O Hf O O Hf O O O O O O O O O O Hf Hf O Hf O Hf Hf Hf O O Hf O O O O O O O O Hf O O O O O O Hf O O Hf O Hf Hf O Hf O Hf Hf Hf O O O Lu O O O O O Ga Lu Lu Lu O Lu O Lu O Ga O O O O", "tags": "01100000110010110111111101010010011001101110101111100110110000110000011012222112121222122211122222122121112111112111221112112121122211112221212211111111111111111111", "positions_angstrom": [[5.218, 5.362, 7.976], [10.041, 10.323, 12.059], [8.39, 3.808, 9.404], [4.324, 3.213, 6.087], [1.137, 1.319, 5.903], [6.629, 0.207, 6.105], [0.399, 10.289, 8.057], [4.559, 6.758, 7.417], [3.011, 3.589, 9.916], [1.403, 1.557, 10.1], [2.836, 3.386, 5.445], [2.194, 7.564, 6.633], [0.974, 8.25, 9.864], [7.838, 1.337, 8.222], [1.666, 2.907, 9.339], [10.117, 6.082, 10.064], [4.456, 1.588, 6.216], [9.077, 9.339, 9.74], [4.928, 9.666, 12.677], [5.332, 9.883, 14.474], [4.932, 5.489, 9.553], [4.473, 9.741, 9.384], [3.687, 0.044, 10.514], [5.618, 2.938, 11.736], [0.028, 6.51, 5.484], [8.63, 1.355, 10.609], [10.154, 7.907, 7.638], [10.298, 10.556, 16.412], [5.563, 3.87, 5.211], [4.366, 4.037, 7.51], [10.26, 3.72, 13.826], [4.326, 9.26, 6.264], [7.028, 4.199, 5.913], [9.693, 4.788, 9.118], [6.284, 5.467, 15.293], [3.38, 8.829, 8.629], [7.637, 2.713, 6.121], [5.566, 8.846, 10.181], [4.613, 1.744, 12.17], [1.472, 2.885, 6.181], [4.6, 4.341, 11.683], [6.275, 7.336, 12.272], [6.123, 8.785, 11.7], [0.607, 7.782, 6.315], [0.957, 6.854, 10.72], [0.201, 0.11, 6.436], [8.787, 10.284, 11.032], [2.331, 0.318, 12.736], [7.417, 2.721, 16.238], [6.726, 3.413, 12.786], [1.998, 2.153, 18.361], [1.792, 2.91, 7.773], [9.182, 0.542, 6.124], [3.665, 4.943, 10.44], [7.771, 2.292, 9.584], [9.522, 5.233, 7.534], [6.289, 2.536, 10.269], [0.391, 3.841, 9.607], [10.381, 8.952, 8.87], [7.81, 1.194, 6.621], [5.103, 0.162, 6.657], [3.623, 8.076, 7.203], [2.437, 6.03, 10.61], [7.448, 9.725, 11.747], [5.194, 0.178, 8.265], [0.514, 9.245, 5.6], [6.644, 5.122, 7.208], [0.252, 3.848, 5.708], [9.777, 5.136, 5.947], [3.811, 0.359, 12.08], [0.812, 7.29, 12.28], [8.309, 4.967, 5.225], [0.679, 4.626, 20.177], [5.89, 8.555, 21.903], [5.891, 5.836, 21.718], [2.393, 7.09, 23.3], [2.392, 5.837, 21.718], [5.982, 4.099, 18.146], [9.637, 5.542, 19.355], [5.888, 1.835, 23.292], [4.526, 2.142, 16.912], [4.138, 0.542, 23.656], [9.337, 3.596, 18.587], [7.639, 9.672, 22.188], [0.64, 4.428, 22.206], [2.387, 3.31, 21.91], [4.676, 6.709, 15.902], [7.636, 2.982, 23.726], [9.386, 1.835, 23.294], [9.389, 3.313, 21.913], [4.286, 1.831, 19.582], [0.432, 3.525, 17.203], [5.389, 8.401, 15.047], [7.638, 8.236, 23.722], [2.383, 0.586, 21.705], [9.393, 5.841, 21.724], [9.386, 0.588, 21.705], [2.391, 8.557, 21.902], [0.746, 10.198, 20.028], [0.637, 2.981, 23.727], [5.888, 0.584, 21.704], [1.346, 3.53, 13.292], [4.139, 4.425, 22.198], [5.955, 0.475, 19.552], [10.144, 5.542, 17.366], [3.699, 3.368, 18.342], [4.141, 8.238, 23.721], [2.262, 5.969, 19.666], [2.817, 4.315, 14.676], [4.21, 8.604, 18.33], [2.869, 10.16, 17.848], [4.089, 4.601, 19.968], [5.89, 7.088, 23.301], [0.692, 7.061, 19.153], [5.665, 9.853, 17.968], [7.509, 1.596, 19.002], [7.636, 0.54, 23.661], [4.143, 5.793, 23.673], [3.054, 7.565, 16.914], [7.562, 9.758, 20.092], [9.997, 3.37, 15.384], [4.14, 9.673, 22.184], [7.651, 5.396, 19.835], [3.992, 4.76, 16.5], [7.64, 5.794, 23.678], [9.468, 10.614, 14.989], [9.39, 8.559, 21.91], [10.533, 7.908, 14.879], [2.938, 1.003, 16.331], [5.89, 3.309, 21.907], [0.648, 5.794, 23.682], [2.386, 1.835, 23.293], [4.551, 3.363, 14.324], [5.73, 5.793, 19.418], [5.637, 3.628, 15.926], [3.974, 7.111, 19.709], [0.641, 9.675, 22.186], [0.635, 0.54, 23.662], [9.392, 7.092, 23.307], [2.492, 0.621, 19.618], [7.639, 4.427, 22.204], [4.087, 9.783, 20.08], [4.137, 2.982, 23.722], [0.644, 8.238, 23.72], [8.136, 1.698, 14.522], [10.113, 1.384, 17.334], [10.045, 9.308, 17.407], [3.937, 6.012, 14.086], [2.088, 4.698, 18.096], [1.405, 5.675, 15.208], [0.332, 6.425, 13.883], [0.782, 7.312, 16.879], [0.571, 9.536, 13.783], [0.764, 1.685, 12.007], [2.06, 2.821, 15.907], [5.867, 5.484, 13.226], [5.595, 6.981, 17.782], [9.307, 0.165, 19.275], [9.669, 5.147, 13.379], [7.648, 3.117, 18.063], [6.594, 0.316, 14.39], [9.533, 2.494, 13.033], [3.988, 10.638, 14.912], [1.281, 10.439, 15.657]]}, "run_times": ["melt and quench of 2 cells with the learned potential PET-MAD, 64 runs (164 atoms): 2,304 to 6,166 s each on 4 vCPUs (AMD EPYC, Intel Xeon).", "r²SCAN relaxation, 128 runs (164 atoms): 111 to 1,505 s each on 16 vCPUs (AMD EPYC, Intel Xeon).", "HSE06 single point, 4 runs (164 atoms): 470 to 1,416 s each on 16 vCPUs (AMD EPYC, Intel Xeon)."]}